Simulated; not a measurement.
{"formula": "SrTe", "space_group": "Fm-3m", "property": "relaxed structure and ground state", "method": {"name": "LDA", "program": "dft", "in_general": "The crystal is relaxed with density functional theory in a plane-wave PAW code, using LDA, the local density approximation, with spin. DFT starts from a learned potential's guess (PET-MAD or PET-OMat) where that lies near the starting structure, and from the starting structure too where the guess goes far. A few collinear magnetic orders are tried wherever a moment survives, and the relaxation keeps the starting symmetry unless such an order lowers it. All this is at 0 K, for perfectly ordered crystals, without zero-point energy, spin–orbit coupling, a Hubbard U or long-range dispersion forces.", "caveats": ["Spin–orbit coupling, which is left out, may narrow this gap. In our tests on 257 tellurides, pooled over methods from PBE and r²SCAN to hybrids and G₀W₀, it took 0.2 eV off the gap in the median, and up to 0.6.", "Its PAW files were made for PBE, and in tests two programs' LDA formation energies typically differed by 0.01 eV per atom, and by 0.02 in oxides."]}, "values": {"volume_Å3_per_atom": 34.77, "density_g_per_cm3": 5.14, "formation_energy_eV_per_atom": -1.784, "band_gap_eV": 1.44, "least_direct_gap_eV": 2.22, "magnetic_order": "none"}, "structure": {"cell": {"a": 6.528}, "sites": [["Sr", "4a", 0, 0, 0], ["Te", "4b", 0.5, 0.5, 0.5]], "relaxed_in": "LDA", "starting_structure": "a calculated one from the Materials Project", "before_relaxation": {"space_group": "Fm-3m", "cell": {"a": 6.712}, "sites": [["Sr", "4a", 0, 0, 0], ["Te", "4b", 0.5, 0.5, 0.5]]}}, "notes_on_the_results": {"notes": ["Relaxed SrTe: space group Fm-3m, 2 atoms in the primitive cell, 34.77 Å³ per atom, 5.14 g/cm³", "Neighbours: Sr has 6 Te at 3.26 Å [SrTe₆ octahedron]. Te has 6 Sr at 3.26 Å.", "Formation energy: −1.784 eV per atom, from fcc Sr (space group Fm-3m) and trigonal Te (space group P3_121).", "Magnetism: no moments survive from a start with parallel spins.", "Band gap (LDA): 1.44 eV, indirect, from Γ to X. The least direct gap is 2.22 eV, at X. Spin–orbit coupling, which is left out, may narrow this gap. In our tests on 257 tellurides, pooled over methods from PBE and r²SCAN to hybrids and G₀W₀, it took 0.2 eV off the gap in the median, and up to 0.6."]}, "run_times": {"this_calculation": ["LDA single point, 2 runs (2 atoms): 1 s (8×8×8 k-mesh) and 3 s (5×5×5 k-mesh, spin-polarised) on 4 vCPUs (Intel Xeon).", "LDA relaxation (2 atoms, 5×5×5 k-mesh, 5 steps): 5 s on 4 vCPUs (Intel Xeon).", "LDA single point with band energies, 3 runs (2 atoms, 5×5×5 k-mesh): from 1 s (bands at 47 k-points) to 1 s (bands at 6 k-points) on 4 vCPUs (AMD EPYC), summing to 3 s.", "Together these used 48 vCPU-seconds."]}}